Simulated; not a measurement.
{"formula": "C19H15F3N2", "space_group": "P-1", "property": "electric field gradients and quadrupole couplings", "method": {"name": "r²SCAN+rVV10", "program": "dft", "known_error": "In our tests on 74 crystals, 83 quadrupole couplings of various elements lay typically 10% from the measured ones, and within 25% four times in five, though small ones can be far off."}, "notes": ["The gradients are for atoms at rest. Vzz is the tensor's principal value of largest size. A coupling is the size of eQVzz/h, for the isotope's tabulated quadrupole moment Q (Stone, IAEA, INDC(NDS)-0833, 2021). A site's number counts its element's sites in the structure's order.", "Our tests had no ²H, and no ¹⁴N in a molecule. Where water or a CH₃, NH₃ or NH₄ group turns, a measured coupling is an average, and can be far smaller.", "The remaining notes are on the crystal's structure and ground state.", "In a crystal of molecules, the gap in r²SCAN+rVV10 was typically 35 to 45% narrower than by G₀W₀ in our tests."], "caution": "Some of these results are doubtful; see the notes after them.", "structure": {"cell": {"a": 5.891, "b": 9.116, "c": 14.785, "alpha": 107.93, "beta": 90.91, "gamma": 90.42}, "sites": [["C", "2i", -0.0144, 0.4085, 0.2736], ["C", "2i", 0.0197, 0.1443, 0.9405], ["C", "2i", 0.0661, 0.4475, 0.7253], ["C", "2i", 0.064, 0.3558, 0.8694], ["C", "2i", 0.08, 0.6016, 0.2066], ["C", "2i", 0.1248, 0.6771, 0.6682], ["C", "2i", 0.1728, 0.3489, 0.2096], ["C", "2i", 0.229, 0.7485, 0.2404], ["C", "2i", 0.231, 0.4634, 0.1684], ["C", "2i", 0.2804, 0.0624, 0.6015], ["C", "2i", 0.2835, 0.1365, 0.532], ["C", "2i", 0.2898, 0.2107, 0.1868], ["C", "2i", 0.3881, 0.7151, 0.3907], ["C", "2i", 0.3906, 0.7884, 0.3202], ["C", "2i", 0.4079, 0.4431, 0.1057], ["C", "2i", 0.4406, 0.0994, 0.6746], ["C", "2i", 0.4496, 0.2475, 0.5362], ["C", "2i", 0.465, 0.1897, 0.1219], ["C", "2i", 0.4755, 0.6959, 0.9182], ["H", "2i", 0.1107, 0.9316, 0.0464], ["H", "2i", 0.1124, 0.4551, 0.9299], ["H", "2i", 0.1005, 0.2103, 1.0076], ["H", "2i", 0.1478, 0.0732, 0.894], ["H", "2i", 0.199, 0.3769, 0.6851], ["H", "2i", 0.1529, 0.975, 0.5988], ["H", "2i", 0.1587, 0.1073, 0.4746], ["H", "2i", 0.218, 0.2956, 0.8369], ["H", "2i", 0.2476, 0.1205, 0.2175], ["H", "2i", 0.2595, 0.6287, 0.3886], ["H", "2i", 0.339, 0.7146, 0.9687], ["H", "2i", 0.4371, 0.0427, 0.729], ["H", "2i", 0.4545, 0.5342, 0.0762], ["H", "2i", 0.4531, 0.3054, 0.4824], ["H", "2i", 0.4433, 0.918, 0.8973], ["N", "2i", 0.0869, 0.7507, 0.1029], ["N", "2i", 0.2263, 0.8233, 0.1791], ["F", "2i", 0.0115, 0.3161, 0.4052], ["F", "2i", 0.1717, 0.825, 0.7195], ["F", "2i", 0.3197, 0.6131, 0.6306]], "relaxed_in": "r²SCAN+rVV10", "starting_structure": "a measured one from the Crystallography Open Database"}, "values": {"sites": {"C1": {"Vzz_1e21_V_per_m2": -1.76, "asymmetry": 0.68}, "C2": {"Vzz_1e21_V_per_m2": 2.78, "asymmetry": 0.19}, "C3": {"Vzz_1e21_V_per_m2": 3.09, "asymmetry": 0.52}, "C4": {"Vzz_1e21_V_per_m2": 2.36, "asymmetry": 0.53}, "C5": {"Vzz_1e21_V_per_m2": 0.61, "asymmetry": 0.97}, "C6": {"Vzz_1e21_V_per_m2": -4.08, "asymmetry": 0.02}, "C7": {"Vzz_1e21_V_per_m2": 2.46, "asymmetry": 0.64}, "C8": {"Vzz_1e21_V_per_m2": -1.59, "asymmetry": 0.72}, "C9": {"Vzz_1e21_V_per_m2": 2.5, "asymmetry": 0.59}, "C10": {"Vzz_1e21_V_per_m2": 3.08, "asymmetry": 0.14}, "C11": {"Vzz_1e21_V_per_m2": 3.01, "asymmetry": 0.13}, "C12": {"Vzz_1e21_V_per_m2": 2.89, "asymmetry": 0.13}, "C13": {"Vzz_1e21_V_per_m2": 2.82, "asymmetry": 0.15}, "C14": {"Vzz_1e21_V_per_m2": 2.42, "asymmetry": 0.61}, "C15": {"Vzz_1e21_V_per_m2": 2.73, "asymmetry": 0.13}, "C16": {"Vzz_1e21_V_per_m2": 2.88, "asymmetry": 0.19}, "C17": {"Vzz_1e21_V_per_m2": 3.09, "asymmetry": 0.08}, "C18": {"Vzz_1e21_V_per_m2": 2.86, "asymmetry": 0.12}, "C19": {"Vzz_1e21_V_per_m2": 2.94, "asymmetry": 0.04}, "H1": {"Vzz_1e21_V_per_m2": 2.78, "asymmetry": 0.07, "isotope": "2H", "quadrupole_coupling_size_MHz": 0.192, "highest_NQR_line_MHz": 0.148}, "H2": {"Vzz_1e21_V_per_m2": 2.73, "asymmetry": 0.03, "isotope": "2H", "quadrupole_coupling_size_MHz": 0.189, "highest_NQR_line_MHz": 0.143}, "H3": {"Vzz_1e21_V_per_m2": 2.76, "asymmetry": 0.07, "isotope": "2H", "quadrupole_coupling_size_MHz": 0.191, "highest_NQR_line_MHz": 0.146}, "H4": {"Vzz_1e21_V_per_m2": 2.65, "asymmetry": 0.08, "isotope": "2H", "quadrupole_coupling_size_MHz": 0.183, "highest_NQR_line_MHz": 0.141}, "H5": {"Vzz_1e21_V_per_m2": 2.86, "asymmetry": 0.05, "isotope": "2H", "quadrupole_coupling_size_MHz": 0.198, "highest_NQR_line_MHz": 0.151}, "H6": {"Vzz_1e21_V_per_m2": 2.93, "asymmetry": 0.06, "isotope": "2H", "quadrupole_coupling_size_MHz": 0.203, "highest_NQR_line_MHz": 0.155}, "H7": {"Vzz_1e21_V_per_m2": 2.96, "asymmetry": 0.06, "isotope": "2H", "quadrupole_coupling_size_MHz": 0.204, "highest_NQR_line_MHz": 0.156}, "H8": {"Vzz_1e21_V_per_m2": 2.54, "asymmetry": 0.05, "isotope": "2H", "quadrupole_coupling_size_MHz": 0.175, "highest_NQR_line_MHz": 0.134}, "H9": {"Vzz_1e21_V_per_m2": 2.81, "asymmetry": 0.06, "isotope": "2H", "quadrupole_coupling_size_MHz": 0.194, "highest_NQR_line_MHz": 0.148}, "H10": {"Vzz_1e21_V_per_m2": 2.88, "asymmetry": 0.07, "isotope": "2H", "quadrupole_coupling_size_MHz": 0.199, "highest_NQR_line_MHz": 0.153}, "H11": {"Vzz_1e21_V_per_m2": 2.81, "asymmetry": 0.07, "isotope": "2H", "quadrupole_coupling_size_MHz": 0.194, "highest_NQR_line_MHz": 0.149}, "H12": {"Vzz_1e21_V_per_m2": 2.89, "asymmetry": 0.05, "isotope": "2H", "quadrupole_coupling_size_MHz": 0.2, "highest_NQR_line_MHz": 0.152}, "H13": {"Vzz_1e21_V_per_m2": 2.87, "asymmetry": 0.06, "isotope": "2H", "quadrupole_coupling_size_MHz": 0.198, "highest_NQR_line_MHz": 0.151}, "H14": {"Vzz_1e21_V_per_m2": 2.89, "asymmetry": 0.06, "isotope": "2H", "quadrupole_coupling_size_MHz": 0.2, "highest_NQR_line_MHz": 0.153}, "H15": {"Vzz_1e21_V_per_m2": 2.9, "asymmetry": 0.06, "isotope": "2H", "quadrupole_coupling_size_MHz": 0.2, "highest_NQR_line_MHz": 0.153}, "N1": {"Vzz_1e21_V_per_m2": -11.4, "asymmetry": 0.36, "Vzz_axis": "at 78° to its shortest bond (to N)", "isotope": "14N", "quadrupole_coupling_size_MHz": 5.65, "highest_NQR_line_MHz": 4.75}, "N2": {"Vzz_1e21_V_per_m2": -10.0, "asymmetry": 0.32, "Vzz_axis": "at 39° to its shortest bond (to C)", "isotope": "14N", "quadrupole_coupling_size_MHz": 4.97, "highest_NQR_line_MHz": 4.12}, "F1": {"Vzz_1e21_V_per_m2": 27.1, "asymmetry": 0.04}, "F2": {"Vzz_1e21_V_per_m2": 27.2, "asymmetry": 0.04}, "F3": {"Vzz_1e21_V_per_m2": 27.5, "asymmetry": 0.04}}}, "ground_state": {"method": "r²SCAN+rVV10", "program": "dft", "energy_above_hull_meV_per_atom": 289, "magnetic_order": "none"}, "notes_on_the_results": {"notes": ["By Löwdin's projections, N1's p orbital along the axis of Vzz holds 1.63 electrons, and the two across it 1.09 each on average; N2's p orbital along the axis of Vzz holds 1.56 electrons, and the two across it 1.10 each on average. These counts move charge from anions to cations, so they compare only between sites with like neighbours, and to about 0.03 electron. In our tests such counts followed large changes of a gradient, but not always those of about 10%.", "Where the asymmetry is near 1, Vzz's sign and axis say little.", "The remaining notes are on the crystal's structure and ground state.", "Its volume ends 6% smaller than in the measured structure from which it began. The calculation leaves out thermal and zero-point expansion."]}, "run_times": {"this_property": ["r²SCAN+rVV10 single point with electric field gradients (78 atoms, 64 k-points): 58 s on 16 vCPUs (Intel Xeon).", "r²SCAN+rVV10 single point (78 atoms, 64 k-points): 53 s on 16 vCPUs (AMD EPYC).", "Together these used 30 vCPU-minutes."]}}